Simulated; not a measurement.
{"formula": "RbTlCl3", "space_group": "R-3", "property": "refractive index and optical absorption", "method": {"name": "r²SCAN+rVV10 by independent particles, moved to HSE06's gap, without excitons, local fields, phonons or spin–orbit coupling", "program": "dft", "known_error": "In our tests on 54 crystals with direct gaps over 1.2 eV, it missed the refractive index measured below the gap by 3% on average, while Abbe numbers were about a quarter too high, and absorption near the edge was often only half the measured."}, "notes": ["If p, d or f levels of Tl form a band edge, spin–orbit coupling mixes them, which can brighten a weak or forbidden transition, though not one that parity forbids.", "The onsets share the error of HSE06's gap. In our tests on 150 semiconductors to which it gave 1 to 4 eV, HSE06 missed the measured gap by 0.3 eV on average, and was up to about 1 eV too narrow in ionic ones.", "Coordinates of k are in the reciprocal axes of the conventional cell.", "The remaining notes are on the crystal's structure and ground state.", "The gap of a halide in r²SCAN+rVV10 is typically 25 to 35% too narrow, by our tests."], "structure": {"cell": {"a": 7.963, "c": 17.552}, "sites": [["Rb", "6c", 0, 0, 0.2425], ["Tl", "3a", 0, 0, 0], ["Tl", "3b", 0, 0, 0.5], ["Cl", "18f", 0.0409, 0.4313, 0.7512]], "relaxed_in": "r²SCAN+rVV10", "starting_structure": "a calculated one from the Alexandria database"}, "values": {"refractive_index_at_long_wavelengths": 1.91, "electronic_permittivity": 3.63, "refractive_index_at_589_nm": 2.09, "refractive_index_at_589_nm_by_polarisation": {"across c": 2.13, "along c": 2.0}, "birefringence_at_long_wavelengths": 0.064, "birefringence_at_589_nm": 0.132, "abbe_number": null, "onset_of_direct_absorption_at_1_per_μm_eV": 2.66, "onset_above_band_gap_eV": 0.43, "onset_of_direct_absorption_at_10_per_μm_eV": 2.66, "direct_absorption_at_589_nm_per_μm": 0, "efficiency_of_an_ideal_solar_cell_0.5_μm_thick_by_direct_absorption_percent": 7.7}, "ground_state": {"method": "r²SCAN+rVV10", "program": "dft", "energy_above_hull_meV_per_atom": 29, "magnetic_order": "none"}, "notes_on_the_results": {"notes": ["Every transition is moved up by 0.56 eV, which makes the least direct gap 2.66 eV, as in HSE06. The band gap in HSE06 is 2.23 eV, and without phonons nothing is absorbed between the two.", "The transition across r²SCAN+rVV10's least direct gap, at a point near k = (0.33, 0.33, 0.5), is weak: its Kane energy 2|p|²/m is 0.97 eV, as a mean over polarisations (1.4 across c and 0.07 along c). The first transition at that point whose mean Kane energy is 1 eV or more lies 2.61 eV higher. But absorption is strong just above that gap, so the transition across the least direct gap doesn't describe the edge.", "Up to 10 eV, the mean ε₂, smoothed by 0.1 eV, has peaks of 4.3 at 2.8 eV, 1.8 at 4.1 eV, 3.4 at 5.7 eV and 2.9 at 7.2 eV.", "The mean index rises by 0.4831 from 656 to 486 nm, for an Abbe number of 2.3, which doesn't count, since the crystal absorbs at or near those wavelengths.", "Sunlight (AM1.5G) offers 10.1 mA/cm² above the band gap of 2.23 eV, of which a film 500 nm thick on a mirror, with no reflection at its front, absorbs 4.4 by direct transitions. With only the radiative loss of a perfect absorber with that gap, a film's efficiency would be 7.7%. With so indirect a gap a real film also absorbs with a phonon's help, as silicon does, and could be far more efficient."]}, "run_times": {"this_property": ["HSE06 single point with band energies (10 atoms, 3×3×3 k-mesh, bands at 4 k-points): 13 s on 16 vCPUs (Intel Xeon).", "r²SCAN+rVV10 single point with independent-particle optics (10 atoms, 4×4×4 k-mesh, 99 bands, k·p interpolation between the k-points): 44 s on 4 vCPUs (Intel Xeon).", "r²SCAN+rVV10 single point with independent-particle optics (10 atoms, 4×4×4 k-mesh, 1 k-point for the optics, 20 empty bands): 27 s on 4 vCPUs (Intel Xeon).", "Together these used 8.2 vCPU-minutes."]}}